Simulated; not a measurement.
{"formula": "C8H16Mn3N6O16", "space_group": "P-1", "property": "surface energy and band edges", "of": {"face": "(1 1 0)", "termination": "half a plane of H, with half a plane of H at 0.19 Å and OH at 0.60 Å beneath it as cut"}, "method": {"name": "r²SCAN+U+rVV10 (U = 1.7 eV on Mn) on a slab, with HSE06 for the band edges that are marked so", "program": "dft", "known_error": "Magnets with a gap are untested, and on ten faces of other crystals ionisation energies were on average 0.8 eV too low in r²SCAN and 0.4 eV off in HSE06, and up to 1.7 and 1.1 too low. No slab in those tests had a U."}, "notes": ["The slab was started in the crystal's magnetic order, and no other was tried at the face.", "Layers, chains or molecules can stay where the learned potential left them, with forces under the limit, so the outer atoms' moves are unsure.", "The moments are sizes, for each element's outermost atoms, however deep those lie. Each is within a sphere whose radius is about 0.4 of its atom's shortest bond, so a change in that bond at the face changes the value by that alone.", "The cut isn't flat, but goes round some atoms.", "With a U, the d or f electrons at a face may have several states, and no other was sought.", "The slab is bare and stoichiometric. A learned potential (PET-OMat) chose its cut and starting positions, from which r²SCAN+U+rVV10 relaxed it, with its middle held. A reconstruction may have been missed.", "The remaining notes are on the crystal's structure and ground state.", "In our tests on oxides of divalent Mn or Ni, the gap in r²SCAN with a U was mostly too narrow, by up to 1.8 eV.", "r²SCAN+U+rVV10 can choose the wrong magnetic order, or give one to a crystal that really has none."], "caution": "Some of these results are doubtful; see the notes after them.", "values": {"surface_energy_J_per_m2": 0.24, "ionisation_energy_eV": 5.05, "electron_affinity_eV": 2.56, "ionisation_energy_hse06_eV": 5.79, "electron_affinity_hse06_eV": 2.1, "gap_at_face_eV": 2.49, "tensile_surface_stress_averaged_over_directions_N_per_m": 0.4, "outer_atoms_move_out_from_slab_middle_A": {"H": -0.8}, "moment_within_spheres_of_topmost_atoms_μB": {"Mn": 4.24}, "their_moment_within_spheres_in_the_crystal_μB": {"Mn": 4.24}}, "structure": {"cell": {"a": 7.115, "b": 7.213, "c": 9.628, "alpha": 80.69, "beta": 88.3, "gamma": 76.74}, "sites": [["Mn", "1a", 0, 0, 0], ["Mn", "2i", 0.2793, 0.64, 0.4083], ["C", "2i", 0.3151, 0.481, 0.7331], ["C", "2i", 0.3644, 0.9017, 0.8253], ["C", "2i", 0.4192, 0.8053, 0.9713], ["C", "2i", 0.4483, 0.3571, 0.8439], ["O", "2i", 0.0275, 0.2639, 0.5932], ["O", "2i", 0.0475, 0.2717, 0.0315], ["O", "2i", 0.1507, 0.5673, 0.7626], ["O", "2i", 0.1957, 0.0068, 0.8103], ["O", "2i", 0.2076, 0.3805, 0.3476], ["O", "2i", 0.3209, 0.9065, 0.4656], ["O", "2i", 0.3878, 0.4887, 0.6099], ["O", "2i", 0.4835, 0.8734, 0.727], ["N", "2i", 0.2882, 0.8323, 0.0735], ["N", "2i", 0.3724, 0.7281, 0.1916], ["N", "2i", 0.4129, 0.3129, 0.9813], ["H", "2i", 0.0339, 0.6496, 0.9062], ["H", "2i", 0.0978, 0.1581, 0.6636], ["H", "2i", 0.1065, 0.2709, 0.5087], ["H", "2i", 0.0808, 0.4058, 0.3014], ["H", "2i", 0.176, 0.3027, 0.0247], ["H", "2i", 0.3034, 0.2962, 0.2963], ["H", "2i", 0.3737, 0.8983, 0.56], ["H", "2i", 0.3986, 0.9716, 0.3979]], "relaxed_in": "r²SCAN+U+rVV10 (U = 1.7 eV on Mn)", "starting_structure": "a measured one from the Crystallography Open Database", "slab": {"atoms": 147, "thickness_A": 16.7, "surface_cell": {"a": 8.89, "b": 9.63, "gamma": 83.8}}}, "ground_state": {"method": "r²SCAN+U+rVV10", "program": "dft", "energy_above_hull_meV_per_atom": 115, "magnetic_order": "ferrimagnetic", "kind_of_order_is_decided_in_this_method": false}, "notes_on_the_results": {"notes": ["Relaxing moves H atoms by up to 1.2 Å, so the values are of a face that has rearranged, and may no longer end as it was cut.", "The cut breaks only hydrogen bonds, 7.0 H···O (1.73 to 1.83 Å) and 2.3 H···N (1.74 Å) per nm², for the two new faces together.", "The remaining notes are on the crystal's structure and ground state.", "The magnetic order is undecided, since the lowest states are too close to rank with confidence.", "The gap depends on the order: in r²SCAN+U+rVV10 and on the same k-points, another state, with opposed spins and no net moment, has a gap that is 0.09 eV wider."]}, "run_times": {"this_property": ["The learned potential PET-OMat, first guess at the structure, which DFT may not use (49 atoms): 30 s on 4 vCPUs (Intel Xeon).", "The learned potential PET-OMat, screening and relaxations of candidate slabs, 6 runs: from 8 s (at most 96 atoms) to 32 min (at most 200 atoms, 15 faces) on 16 vCPUs (AMD EPYC), summing to 48 min.", "r²SCAN+U+rVV10 relaxation in a fixed cell, 5 runs (spin-polarised, cell with vacuum): from 57 s (98 atoms, 4 k-points, 10 steps) to 4.2 min (147 atoms, 6 k-points, 9 steps) on 16 vCPUs, summing to 12 min.", "r²SCAN+U+rVV10 single point, 10 runs (spin-polarised): from 13 s (49 atoms, 3×3×3 k-mesh) to 3.3 min (147 atoms, 9 k-points, cell with vacuum) on 16 vCPUs, summing to 13 min.", "r²SCAN+U+rVV10 single point with band energies, 3 runs (spin-polarised): from 23 s (49 atoms, 18 k-points, bands at 1 k-point) to 5.1 min (147 atoms, 9 k-points, bands at 17 k-points, cell with vacuum) on 16 vCPUs (Intel Xeon), summing to 9.2 min.", "HSE06 single point with band energies (49 atoms, 18 k-points, bands at 4 k-points, spin-polarised): 60 s on 16 vCPUs (AMD EPYC).", "HSE06 single point, 2 runs (98 atoms, 4 k-points, spin-polarised, cell with vacuum): 1.8 to 7.1 min each on 16 vCPUs.", "Together these used 25 vCPU-hours.", "These runs were for 3 cuts of its faces together."]}}